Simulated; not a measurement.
{"formula": "TaN", "space_group": "P-6m2", "property": "Bader charges", "method": {"name": "r²SCAN, with Bader's analysis of the density", "program": "our DFT code", "known_error": "In our tests on over 100 crystals, our DFT code's and VASP's mean charges of an element differed by 0.01 e in the median, and by about 0.3 e at most, in perchlorates, where our DFT code's match a calculation with all the electrons."}, "notes": ["A Bader charge is not an oxidation state: in a salt it's usually smaller, and in an alloy it also counts how the atoms share the space.", "Our own script averages the atoms' charges, and gives any maximum of the density on a bond between two like atoms of a non-metal or metalloid to those atoms.", "Electrons between the atoms, as in an electride, count as an atom's unless the density has a maximum there.", "The values leave out spin–orbit coupling.", "The remaining notes are on the crystal's structure and ground state.", "A real form can lie above another if it is made at high pressure or temperature. DFT can also misrank two forms, as r²SCAN puts rutile above anatase, and hcp Co above bcc."], "values": {"mean_charges_e": {"Ta": 1.66, "N": -1.66}, "mean_basin_volumes_Å3": {"Ta": 11.6, "N": 9.9}}, "structure": {"cell": {"a": 2.936, "c": 2.885}, "sites": [["Ta", "1a", 0, 0, 0], ["N", "1d", "1/3", "2/3", 0.5]], "relaxed_in": "r²SCAN", "starting_structure": "a measured one from the Crystallography Open Database"}, "ground_state": {"method": "r²SCAN", "program": "our DFT code", "energy_above_hull_meV_per_atom": 22, "magnetic_order": "none"}, "notes_on_the_results": {"notes": ["The remaining notes are on the crystal's structure and ground state.", "The crystal lies 22 meV per atom above another structure of this formula, a measured one (COD 2106407) in space group P-62m."]}, "run_times": {"this_property": ["Our DFT code, r²SCAN single point with Bader charges (2 atoms, 23×23×23 k-mesh): 8 s on 4 vCPUs (AMD EPYC)."]}}